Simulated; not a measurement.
{"formula": "SrZnPF", "space_group": "P4/nmm", "property": "point defect", "of": {"defect": "Sr on Zn's site"}, "method": {"name": "r²SCAN supercell at one k-point, searched from several starting structures in PBEsol, corrected for its size, and set against HSE06's band edges", "program": "VASP 6.6.1, with our DFT code for the band edges and the permittivity, and pydefect 0.10.1 for the correction"}, "notes": ["Charges from +2 to −2 were calculated, in a supercell of 64 atoms whose images lie 11.4 Å apart. There, at one mean-value k-point, away from Γ, VASP relaxed 15 defect structures with PBEsol, and then, with r²SCAN, the best at each charge that the defect held. A relaxation stops, often at its first step in the second functional, once it is predicted to gain under 4 meV more in the first or 8 meV in the second, and that gain is counted. One that runs out of steps may have up to 50 meV left. The size correction (after Kumagai and Oba) uses a static permittivity of 12.1 to 16.5 by axis.", "F₂ is taken as no richer than at 1000 K and 1 bar, and all else is at 0 K.", "An electron that might trap itself beside it wasn't sought. Only the nearest neighbours are listed, so longer bonds may be left out.", "The remaining notes are on the crystal's structure and ground state.", "The gap in r²SCAN is typically 20 to 30% too narrow, by our tests."], "structure": {"origin_choice": 2, "cell": {"a": 4.013, "c": 9.014}, "sites": [["Sr", "2c", 0.25, 0.25, 0.3412], ["Zn", "2a", 0.75, 0.25, 0], ["P", "2c", 0.25, 0.25, 0.8392], ["F", "2b", 0.75, 0.25, 0.5]], "relaxed_in": "r²SCAN", "starting_structure": "a measured one from the Crystallography Open Database"}, "values": {"host_band_gap_eV": 1.71, "stable_charges": [0], "transition_levels": [], "formation_energy_with_fermi_level_at_valence_band_top_eV": {"0": 2.46}, "formation_energy_with_fermi_level_in_mid_gap_eV": 2.46, "growth_for_these_energies": {"favours_the_defect": "most", "chemical_potentials_from_elements_at_0_K_eV": {"Sr": -1.45, "Zn": -0.12}, "in_equilibrium_with": ["solid SrF₂ from the Materials Project", "solid Sr₂ZnP₂ from Alexandria"]}, "opposite_growth": {"chemical_potentials_from_elements_at_0_K_eV": {"Sr": -2.88, "Zn": -0.01}, "in_equilibrium_with": ["solid SrF₂ from the Materials Project", "solid Zn₃P₂ from the Materials Project"], "adds_to_formation_energy_eV": 1.54}}, "ground_state": {"method": "r²SCAN", "program": "our DFT code", "energy_above_hull_meV_per_atom": 0, "magnetic_order": "none"}, "notes_on_the_results": {"notes": ["Aligned by the mean electrostatic potential, HSE06's valence-band top lies 0.29 eV below r²SCAN's, and its conduction-band bottom 0.23 eV above r²SCAN's, whose gap is 1.19 eV with the supercell's settings. Unless it is said below, a deep level stays put while those edges move, so its depth changes by that edge's shift.", "The defect is neutral at every Fermi level, with no level in the gap.", "At a charge of 0, it has 4 P at 2.72 Å and 4 Zn at 2.97 Å, where Zn had 4 P at 2.48 Å and 4 Zn at 2.84 Å."], "on_the_method": {"known_error": "This sort of defect wasn't checked systematically, but donors' levels deeper than 0.1 eV were 0.4 eV from measured ones on average, and anion vacancies' 0.6 eV; formation energies were 0.5 eV off for Schottky and Frenkel pairs, nearly all in halides, and a like calculation of neutral oxygen vacancies was 0.8 eV off."}}, "run_times": {"this_property": ["Our DFT code, r²SCAN single point (8 atoms, 64 k-points): 5 s on 4 vCPUs (AMD EPYC).", "Our DFT code, HSE06 single point (8 atoms, 147 k-points): 21 s on 16 vCPUs (AMD EPYC).", "Our DFT code, r²SCAN single point with band energies (8 atoms, 128 k-points, bands at 4 k-points): 7 s on 4 vCPUs (AMD EPYC).", "Our DFT code, r²SCAN DFPT Γ-point phonons, permittivity and Born charges with their ground state (8 atoms, 144 k-points, 1,152-point k-mesh for the density and further k-points of its own for the field's response): 47 s on 16 vCPUs (AMD EPYC).", "pydefect, finite-size charge corrections, 12 runs: 2 to 4 s each on 4 vCPUs, summing to 32 s.", "Its runs, timed or not, include those on the perfect crystal, and any on an element, but not those behind its hull of competing phases."]}}